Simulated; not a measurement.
{"formula": "GeAsP", "space_group": "P2_1", "property": "electronic permittivity and Born charges", "method": {"name": "HSE06 perturbation theory, with the ions held, on the structure from r²SCAN+rVV10", "program": "dft", "known_error": "In our tests of HSE06 on 19 crystals without moments, the electronic permittivity was typically 2% from the measured one, and at worst 35% too low."}, "notes": ["The indices and the reflectance, at normal incidence, hold well below the gap and above the vibrations, and the polarisability is by Clausius and Mossotti's relation. A single permittivity is a mean over directions, and the single index and the reflectance follow from the mean electronic permittivity. The principal indices are listed lowest first, and the birefringence is their spread.", "Tensors have x along a and y in the plane of a and b, and a Born tensor is that of the atom at its site's listed position, with a row for each direction of the field.", "The structure's stability wasn't tested in HSE06."], "caution": "Some of these results are doubtful; see the notes after them.", "structure": {"cell": {"a": 5.103, "b": 5.104, "c": 5.177, "beta": 89.97}, "sites": [["Ge", "2a", 0.2452, 0, 0.0001], ["As", "2a", 0.4068, 0.6559, 0.2918], ["P", "2a", 0.0837, 0.3329, 0.2686]], "relaxed_in": "r²SCAN+rVV10", "starting_structure": "a calculated one from the Alexandria database"}, "values": {"electronic_permittivity": 11.3, "refractive_index": 3.37, "principal_refractive_indices": [3.194, 3.447, 3.459], "birefringence": 0.265, "reflectance_below_the_gap": 0.294, "electronic_polarisability_Å3_per_formula_unit": 12.5, "electronic_permittivity_tensor": [[11.9, 0, -0.1], [0, 12.0, 0], [-0.1, 0, 10.2]], "born_charges_e": [{"site": "Ge", "mean": 1.43, "tensor": [[1.79, 0.22, 0.02], [-0.25, 1.8, 0.12], [0.02, 0.08, 0.69]]}, {"site": "As", "mean": -0.38, "tensor": [[-0.54, 0.04, -0.03], [0.01, -0.59, 0.06], [0.08, 0.1, 0]]}, {"site": "P", "mean": -1.05, "tensor": [[-1.26, 0.02, 0.01], [0, -1.2, 0.03], [-0.1, -0.17, -0.69]]}]}, "ground_state": {"method": "r²SCAN+rVV10", "program": "dft", "energy_above_hull_meV_per_atom": 23, "magnetic_order": "none"}, "notes_on_the_results": {"notes": ["Those differ slightly, which adds to the error of any difference between the runs, and can by itself fail a check.", "The field's first k-mesh was too coarse, so HSE06's response is from a finer one.", "Light that passes straight through the layers has indices of 3.446 and 3.459, which differ by 0.013.", "Where the gap without exact exchange is narrow or closed, as it is here, HSE06's electronic permittivity can be far off.", "The remaining notes are on the crystal's structure and ground state.", "At its size, the gap in r²SCAN+rVV10 is typically 20 to 40% too narrow, by our tests, and can be under half the real one."]}, "run_times": {"this_property": ["HSE06 single point (6 atoms, 36 k-points): 11 s on 16 vCPUs (AMD EPYC).", "HSE06 DFPT permittivity and Born charges with their ground state (6 atoms, 36 k-points): 7.5 min on 16 vCPUs (AMD EPYC).", "r²SCAN DFPT permittivity and Born charges with their ground state (6 atoms, 36 k-points): 64 s on 4 vCPUs (AMD EPYC).", "r²SCAN DFPT permittivity and Born charges with their ground state (6 atoms, 108 k-points, 400-point k-mesh for the density and further k-points of its own for the field's response): 38 s on 16 vCPUs (AMD EPYC).", "HSE06 DFPT permittivity and Born charges with their ground state (6 atoms, 128 k-points, further k-points of its own for the field's response): 2.2 min on 32 vCPUs (AMD EPYC).", "Together these used 3.4 vCPU-hours."]}}